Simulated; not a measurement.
{"material": "amorphous Ta₀.₇Lu₀.₃O₂.₂ on GaN", "family": "amorphous insulators on GaN and silicon carbide", "design": {"channel": "GaN", "host": "Ta", "guest": "Lu", "share": 0.3, "nitrogen": 0}, "what": "one cell of amorphous Ta₀.₇Lu₀.₃O₂.₂", "formula": "Lu9Ta21O66", "method": "Quenched from the melt with the learned potential PET-MAD, which also gave the vibrations, and relaxed with its cell in r²SCAN (our DFT code). The gap with vibrations is from one snapshot, so its difference from the gap at rest is noisy. A gap is at Γ. It passes over one filled level for every 20 anions, and up to as many empty ones that are spread over fewer than ten atoms. The optical permittivity is from r²SCAN in VASP.", "check_against_measurements": {"summary": "Barriers for holes were compared with 18 photoemission values from three groups, mostly of simple oxides on GaN. A change of insulator within one group's values was 0.63 eV off, against 1.03 eV for predicting no change, but among the metal oxides alone it was hardly better than predicting no change. Barriers for electrons failed the same check (1.6 eV off, no better than no change), and oxynitrides, the interface's own dipole and the other properties are unchecked.", "properties": {"barrier for holes": {"bar": "missed, with an error in a change of 0.63 eV, where 0.5 was allowed and predicting no change gives 1.03", "least_change_taken_as_resolved": "0.65 eV"}}, "failed": {"barrier for electrons": "an error in a change of 1.63 eV, against a bar of 0.50 and 1.60 for predicting no change"}}, "known_limit": "Against 12 measured cases on GaN and SiC, ten of this method's conduction edges were within about 0.8 eV, as often high as low. MgO's was about 3 eV too low, and that of an oxide of Al and Ti 1.5 eV too high. So a change in the barrier for electrons between insulators was no better than predicting none.", "caveats": ["By our own rule, a cell is partly crystallised if its cations' strongest Bragg peak is over half a perfect crystal's. Glassy ones have 0.15 to 0.4 of it, and some lie between.", "The hybrid's gaps of these glasses can miss those of real films by about 2 eV either way. Silica's is 9.9 eV against a measured 8.9 (Afanas'ev and Stesmans, 2000), and MgO's barriers on GaN are 2.3 eV for holes and 0.1 for electrons, against a measured 1.2 and 2.8 (Supardan and colleagues, 2019)."], "quench_ps": 14.1, "partly_crystallised": false, "density_g_cm3": 7.489, "optical_permittivity_zz": 3.756, "gap_ev": {"r2scan": 4.03, "hse06": 5.143, "dielectric_dependent_pbe0": 6.065, "dielectric_dependent_pbe0_with_vibrations": 5.669}, "cations": {"Lu": {"anions_around": 6.556, "median_bond_angstrom": 2.25}, "Ta": {"anions_around": 5.571, "median_bond_angstrom": 1.961}}, "largest_force_left_ev_angstrom": 0.056, "structure_from_learned_potential": {"lattice_angstrom": [[11.253, 0.0, 0.0], [0.0, 11.253, 0.0], [0.0, 0.0, 11.253]], "sites_fractional": [["Ta", 0.613, 0.5068, 0.5774], ["O", 0.1256, 0.4347, 0.4806], ["Ta", 0.8003, 0.8642, 0.8095], ["O", 0.5352, 0.7643, 0.3746], ["O", 0.5409, 0.7398, 0.0306], ["O", 0.7509, 0.8606, 0.4356], ["Ta", 0.214, 0.1825, 0.7054], ["Lu", 0.224, 0.8916, 0.6782], ["Ta", 0.0101, 0.6471, 0.7974], ["Ta", 0.5076, 0.4965, 0.1875], ["Ta", 0.1843, 0.9172, 0.1461], ["Ta", 0.4667, 0.0525, 0.098], ["Ta", 0.5887, 0.9163, 0.4543], ["O", 0.5213, 0.6293, 0.6672], ["O", 0.9113, 0.0552, 0.3139], ["O", 0.8306, 0.0079, 0.7172], ["O", 0.2601, 0.7811, 0.5152], ["O", 0.4111, 0.201, 0.0219], ["Lu", 0.7464, 0.0094, 0.2349], ["O", 0.8525, 0.1001, 0.101], ["O", 0.398, 0.4025, 0.8122], ["O", 0.4376, 0.4063, 0.3031], ["O", 0.6555, 0.5925, 0.2247], ["O", 0.4087, 0.9348, 0.4105], ["O", 0.446, 0.4526, 0.57], ["O", 0.0577, 0.1897, 0.1186], ["Ta", 0.933, 0.138, 0.71], ["O", 0.2171, 0.049, 0.5213], ["O", 0.0689, 0.207, 0.3779], ["Ta", 0.3513, 0.7361, 0.3731], ["O", 0.0393, 0.504, 0.8738], ["O", 0.5615, 0.9353, 0.6089], ["O", 0.4556, 0.9618, 0.9632], ["O", 0.0844, 0.0451, 0.6997], ["O", 0.2108, 0.3863, 0.0481], ["Ta", 0.9998, 0.324, 0.4973], ["O", 0.9953, 0.8423, 0.5183], ["O", 0.709, 0.1648, 0.9373], ["O", 0.6226, 0.0643, 0.3881], ["O", 0.6697, 0.3775, 0.957], ["Ta", 0.3016, 0.0564, 0.379], ["O", 0.0225, 0.9084, 0.1352], ["O", 0.2921, 0.2734, 0.6003], ["O", 0.4331, 0.6481, 0.2229], ["Lu", 0.8045, 0.4965, 0.3645], ["O", 0.217, 0.2608, 0.8557], ["O", 0.7684, 0.2245, 0.2612], ["Lu", 0.0463, 0.3369, 0.9678], ["O", 0.3838, 0.2, 0.3774], ["O", 0.1555, 0.9995, 0.3044], ["Ta", 0.946, 0.2123, 0.2446], ["O", 0.3821, 0.8421, 0.7838], ["O", 0.1666, 0.0165, 0.0076], ["O", 0.7444, 0.8208, 0.1877], ["O", 0.6272, 0.3688, 0.1791], ["O", 0.0604, 0.2709, 0.6602], ["O", 0.7873, 0.7813, 0.6642], ["Ta", 0.5971, 0.7554, 0.1905], ["O", 0.2738, 0.8078, 0.0359], ["O", 0.2904, 0.5856, 0.4028], ["O", 0.9713, 0.6305, 0.6361], ["O", 0.3683, 0.6271, 0.8729], ["Ta", 0.9946, 0.0462, 0.0122], ["O", 0.6631, 0.4276, 0.7092], ["Ta", 0.4003, 0.7765, 0.9366], ["Ta", 0.6734, 0.2845, 0.8149], ["O", 0.5549, 0.1882, 0.7573], ["O", 0.7225, 0.6159, 0.5049], ["Lu", 0.1225, 0.6271, 0.5085], ["O", 0.3287, 0.0342, 0.1907], ["O", 0.6491, 0.8908, 0.8523], ["Lu", 0.5051, 0.0059, 0.7752], ["O", 0.8714, 0.4152, 0.5288], ["Lu", 0.0279, 0.0209, 0.4541], ["Lu", 0.313, 0.3887, 0.4507], ["O", 0.8763, 0.7147, 0.8672], ["O", 0.321, 0.0555, 0.7341], ["Ta", 0.384, 0.5433, 0.7215], ["O", 0.2379, 0.5704, 0.657], ["O", 0.9339, 0.6375, 0.4047], ["O", 0.9893, 0.1657, 0.886], ["O", 0.4397, 0.4568, 0.0429], ["O", 0.9406, 0.3686, 0.3204], ["O", 0.5394, 0.9241, 0.1926], ["Ta", 0.3398, 0.3404, 0.9627], ["O", 0.1238, 0.7663, 0.7848], ["O", 0.6426, 0.4023, 0.4424], ["O", 0.8826, 0.3316, 0.0832], ["Ta", 0.858, 0.7452, 0.5142], ["Ta", 0.7293, 0.2633, 0.0767], ["Lu", 0.5835, 0.2563, 0.3333], ["O", 0.9136, 0.9375, 0.9191], ["O", 0.9146, 0.1562, 0.5421], ["O", 0.603, 0.139, 0.1509], ["O", 0.2476, 0.7948, 0.2631], ["O", 0.8257, 0.2629, 0.7496]]}, "structure_after_r2scan": {"lattice_angstrom": [[11.198, 0.032, -0.027], [0.032, 11.25, 0.114], [-0.027, 0.114, 11.319]], "sites_fractional": [["Ta", 0.6084, 0.5083, 0.575], ["O", 0.1255, 0.4351, 0.4824], ["Ta", 0.8031, 0.8606, 0.8087], ["O", 0.5365, 0.7622, 0.3784], ["O", 0.5427, 0.7386, 0.0344], ["O", 0.7513, 0.8611, 0.4336], ["Ta", 0.2128, 0.185, 0.7119], ["Lu", 0.2289, 0.8939, 0.6758], ["Ta", 0.0188, 0.6457, 0.7933], ["Ta", 0.5062, 0.4978, 0.1877], ["Ta", 0.1835, 0.9158, 0.1475], ["Ta", 0.4679, 0.0522, 0.0978], ["Ta", 0.5871, 0.9165, 0.4551], ["O", 0.5162, 0.6324, 0.6598], ["O", 0.9117, 0.0572, 0.3154], ["O", 0.8359, 0.0051, 0.7168], ["O", 0.2648, 0.7787, 0.5156], ["O", 0.4125, 0.2033, 0.0237], ["Lu", 0.7478, 0.0069, 0.2385], ["O", 0.8494, 0.1009, 0.1022], ["O", 0.397, 0.4056, 0.8142], ["O", 0.435, 0.4058, 0.3012], ["O", 0.6566, 0.5904, 0.229], ["O", 0.41, 0.9348, 0.4057], ["O", 0.4402, 0.4539, 0.5721], ["O", 0.0552, 0.1883, 0.1192], ["Ta", 0.9337, 0.1387, 0.7109], ["O", 0.2191, 0.0377, 0.5173], ["O", 0.0717, 0.2079, 0.3773], ["Ta", 0.3533, 0.7341, 0.3748], ["O", 0.0466, 0.5023, 0.8726], ["O", 0.5606, 0.9369, 0.6084], ["O", 0.4611, 0.9631, 0.9639], ["O", 0.0884, 0.0477, 0.6999], ["O", 0.2091, 0.3845, 0.0506], ["Ta", 0.0008, 0.3226, 0.496], ["O", 0.9976, 0.839, 0.5131], ["O", 0.7038, 0.1649, 0.9379], ["O", 0.6227, 0.0647, 0.3876], ["O", 0.6668, 0.3776, 0.9543], ["Ta", 0.3001, 0.0562, 0.3751], ["O", 0.0207, 0.9045, 0.1357], ["O", 0.2888, 0.2706, 0.6006], ["O", 0.4344, 0.6493, 0.2254], ["Lu", 0.8026, 0.4983, 0.3637], ["O", 0.2168, 0.2636, 0.8592], ["O", 0.7677, 0.2271, 0.261], ["Lu", 0.0476, 0.3346, 0.9669], ["O", 0.3824, 0.1997, 0.3788], ["O", 0.1527, 0.9998, 0.301], ["Ta", 0.9454, 0.2145, 0.2441], ["O", 0.3861, 0.8461, 0.785], ["O", 0.1644, 0.019, 0.0109], ["O", 0.7475, 0.8199, 0.1891], ["O", 0.6246, 0.3689, 0.1765], ["O", 0.0578, 0.2734, 0.663], ["O", 0.7895, 0.7823, 0.6625], ["Ta", 0.5994, 0.7551, 0.1932], ["O", 0.2758, 0.8095, 0.0366], ["O", 0.2907, 0.5839, 0.4043], ["O", 0.9721, 0.6305, 0.6348], ["O", 0.3717, 0.6306, 0.8717], ["Ta", 0.9907, 0.044, 0.0148], ["O", 0.6598, 0.4301, 0.708], ["Ta", 0.4024, 0.7781, 0.9378], ["Ta", 0.67, 0.2846, 0.8133], ["O", 0.5528, 0.1905, 0.7521], ["O", 0.7222, 0.6163, 0.5053], ["Lu", 0.1218, 0.6284, 0.506], ["O", 0.33, 0.0327, 0.1903], ["O", 0.6509, 0.8847, 0.8503], ["Lu", 0.5084, 0.0067, 0.7755], ["O", 0.8704, 0.4116, 0.5258], ["Lu", 0.0291, 0.0199, 0.4548], ["Lu", 0.3126, 0.386, 0.4509], ["O", 0.8841, 0.7112, 0.8627], ["O", 0.3226, 0.0586, 0.7356], ["Ta", 0.381, 0.5469, 0.7217], ["O", 0.2303, 0.5735, 0.6638], ["O", 0.9333, 0.6362, 0.405], ["O", 0.9878, 0.163, 0.8854], ["O", 0.4366, 0.4622, 0.0437], ["O", 0.9404, 0.3696, 0.3191], ["O", 0.5394, 0.9219, 0.1954], ["Ta", 0.3398, 0.3439, 0.9659], ["O", 0.1265, 0.7706, 0.7817], ["O", 0.6382, 0.4044, 0.4411], ["O", 0.8809, 0.3308, 0.0814], ["Ta", 0.858, 0.7439, 0.5139], ["Ta", 0.7267, 0.2638, 0.0752], ["Lu", 0.5834, 0.2561, 0.3333], ["O", 0.9102, 0.9356, 0.9232], ["O", 0.918, 0.1569, 0.5421], ["O", 0.6037, 0.1374, 0.1521], ["O", 0.2466, 0.7934, 0.2651], ["O", 0.8208, 0.26, 0.7464]]}, "run_times": ["r²SCAN and HSE06 on the channel's crystal in our DFT code (4 atoms): 11 s on 16 vCPUs (Intel Xeon).", "melt, quench and vibrations of the glass with PET-MAD, 6 runs (96 atoms): 981 to 3,598 s each on 4 vCPUs (AMD EPYC, Intel Xeon).", "r²SCAN relaxation of the glass in our DFT code, 6 runs (96 atoms): 207 to 634 s each on 16 vCPUs (AMD EPYC, Intel Xeon).", "levels of the glass in our DFT code, once with HSE06 and twice with dielectric-dependent PBE0, 6 runs (96 atoms): 291 to 834 s each on 16 vCPUs (AMD EPYC, Intel Xeon).", "melt and quench of the insulator on the channel with PET-MAD, 10 runs (273 atoms): 952 to 2,759 s each on 16 vCPUs (AMD EPYC, Intel Xeon).", "r²SCAN relaxation of the stack in our DFT code, 10 runs (363 atoms): 328 to 867 s each on 16 vCPUs (Intel Xeon)."]}